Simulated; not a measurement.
{"formula": "YAl3(BO3)4", "space_group": "R32", "property": "phonon spectrum", "method": {"name": "harmonic phonons by finite displacements in r²SCAN", "program": "The DFT code for the forces and phonopy 4.13 for the interpolation, with our own scripts for the force constants and sums", "known_error": "In our tests of r²SCAN on insulators without moments, the highest optical frequency at Γ, without any longitudinal shift, was typically 1.3% from the measured one (91 crystals) and the entropy at 298 K 1.2% (62), with nine in ten within about 6 and 4%, but one soft polar mode was 30% too low."}, "notes": ["The force constants are from frozen waves at 4 distinct wavevectors, on a superlattice that is at least 11 Å across.", "The LO–TO splitting is from Born charges and ε∞ found by perturbation theory with r²SCAN.", "The optical frequencies at Γ are without the shift of the longitudinal modes.", "The sums over the modes are given whether or not the crystal survives to each temperature, and leave out anharmonicity and thermal expansion.", "An instability between the calculated wavevectors could be missed, as could a weak one to a uniform strain.", "The Debye temperature is that of a Debye spectrum with the same mean frequency, and can lie far from the usual one, which rests on the sound waves.", "The dispersion's lines are in the reciprocal axes of the conventional cell, and run from Γ up to the wave that doubles the primitive cell. A point with * is interpolated, which is least sure for the lowest branches, and can make a real mode imaginary. At ζ = 0 the longitudinal modes have their shift for that direction.", "Wavevectors q are in the reciprocal axes of the conventional cell. After ≡ comes the shortest equivalent one.", "The remaining notes are on the crystal's structure and ground state.", "The gap in r²SCAN is typically 20 to 30% too narrow, by our tests."], "values": {"has_imaginary_modes": false, "highest_frequency_cm-1": 1467, "optical_frequencies_at_gamma_cm-1": [83, 122, 122, 220, 229, 229, 256, 261, 261, 262, 298, 307, 307, 330, 339, 339, 377, 377, 383, 391, 400, 400, 422, 422, 457, 482, 482, 490, 493, 493, 531, 531, 557, 612, 612, 665, 672, 676, 676, 680, 707, 707, 759, 759, 772, 970, 995, 995, 1023, 1259, 1259, 1294, 1294, 1305, 1335, 1350, 1350], "highest_longitudinal_frequency_at_gamma_cm-1": 1467, "frequencies_at_zone_boundary_cm-1": {"q = (1/2, 0, 1/2)": [79, 102, 157, 170, 178, 186, 212, 225, 242, 254, 269, 276, 289, 304, 308, 322, 322, 331, 345, 351, 364, 386, 391, 404, 407, 421, 424, 457, 471, 484, 490, 497, 503, 514, 522, 546, 616, 634, 650, 665, 680, 692, 700, 708, 742, 742, 764, 801, 971, 1003, 1013, 1015, 1259, 1262, 1288, 1306, 1320, 1346, 1363, 1399], "q = (0, 1/2, 1) ≡ (1/2, 1/2, 0)": [82, 109, 141, 175, 203, 208, 223, 241, 255, 269, 273, 285, 289, 305, 305, 324, 339, 342, 356, 367, 370, 377, 393, 404, 415, 426, 433, 438, 458, 479, 479, 489, 491, 503, 514, 536, 631, 633, 647, 672, 683, 684, 703, 709, 717, 750, 775, 785, 986, 1005, 1007, 1024, 1230, 1247, 1273, 1310, 1334, 1346, 1361, 1463], "q = (0, 0, 3/2) ≡ (0, 1, 1/2)": [133, 142, 142, 194, 194, 205, 205, 213, 278, 278, 281, 286, 289, 289, 316, 316, 356, 360, 360, 371, 376, 376, 381, 409, 409, 413, 432, 439, 439, 458, 486, 486, 500, 533, 539, 539, 625, 625, 656, 672, 672, 690, 715, 715, 725, 725, 772, 776, 981, 1016, 1016, 1026, 1228, 1228, 1241, 1301, 1301, 1404, 1417, 1417]}, "dispersion_cm-1": {"(ζ, 0, 0)": {"ζ = 0": [0, 0, 0, 83, 122, 140, 220, 229, 229, 256, 261, 261, 262, 298, 307, 308, 330, 339, 345, 377, 383, 387, 391, 400, 405, 422, 423, 457, 482, 482, 490, 493, 528, 531, 557, 604, 612, 631, 665, 672, 676, 676, 680, 707, 712, 759, 768, 772, 970, 995, 997, 1023, 1259, 1285, 1294, 1305, 1317, 1335, 1350, 1467], "ζ = 3/4*": [105, 120, 137, 156, 195, 208, 223, 237, 242, 260, 278, 286, 292, 303, 318, 335, 338, 345, 348, 359, 370, 381, 386, 401, 420, 428, 435, 444, 455, 472, 474, 475, 500, 512, 530, 548, 609, 631, 639, 671, 684, 694, 703, 712, 721, 752, 762, 797, 979, 1006, 1014, 1022, 1232, 1247, 1263, 1308, 1318, 1352, 1388, 1454], "ζ = 3/2": [82, 109, 141, 175, 203, 208, 223, 241, 255, 269, 273, 285, 289, 305, 305, 324, 339, 342, 356, 367, 370, 377, 393, 404, 415, 426, 433, 438, 458, 479, 479, 489, 491, 503, 514, 536, 631, 633, 647, 672, 683, 684, 703, 709, 717, 750, 775, 785, 986, 1005, 1007, 1024, 1230, 1247, 1273, 1310, 1334, 1346, 1361, 1463]}, "(ζ, ζ, 0)": {"ζ = 0": [0, 0, 0, 83, 122, 140, 220, 229, 229, 256, 261, 261, 262, 298, 307, 308, 330, 339, 345, 377, 383, 387, 391, 400, 405, 422, 423, 457, 482, 482, 490, 493, 528, 531, 557, 604, 612, 631, 665, 672, 676, 676, 680, 707, 712, 759, 768, 772, 970, 995, 997, 1023, 1259, 1285, 1294, 1305, 1317, 1335, 1350, 1467], "ζ = 1/3*": [71, 102, 126, 159, 174, 201, 231, 249, 253, 257, 270, 276, 283, 306, 308, 323, 329, 345, 350, 358, 372, 387, 394, 397, 409, 421, 440, 440, 460, 463, 477, 493, 508, 509, 536, 556, 627, 632, 652, 672, 681, 682, 693, 710, 716, 752, 772, 781, 978, 1003, 1014, 1019, 1243, 1251, 1278, 1310, 1334, 1340, 1359, 1464], "ζ = 1/2": [82, 109, 141, 175, 203, 208, 223, 241, 255, 269, 273, 285, 289, 305, 305, 324, 339, 342, 356, 367, 370, 377, 393, 404, 415, 426, 433, 438, 458, 479, 479, 489, 491, 503, 514, 536, 631, 633, 647, 672, 683, 684, 703, 709, 717, 750, 775, 785, 986, 1005, 1007, 1024, 1230, 1247, 1273, 1310, 1334, 1346, 1361, 1463]}, "(0, 0, ζ)": {"ζ = 0": [0, 0, 0, 102, 122, 122, 220, 229, 229, 257, 261, 261, 262, 307, 307, 316, 332, 339, 339, 377, 377, 391, 400, 400, 418, 422, 422, 474, 482, 482, 493, 493, 518, 531, 531, 557, 612, 612, 667, 672, 676, 676, 707, 707, 747, 759, 759, 859, 970, 995, 995, 1023, 1259, 1259, 1294, 1294, 1305, 1336, 1350, 1350], "ζ = 3/4*": [117, 127, 136, 152, 183, 209, 225, 243, 255, 257, 263, 276, 277, 295, 310, 315, 325, 342, 347, 354, 364, 386, 390, 413, 416, 430, 448, 449, 466, 475, 482, 492, 496, 498, 522, 536, 593, 632, 633, 675, 682, 701, 706, 713, 729, 754, 759, 826, 976, 1001, 1009, 1023, 1234, 1251, 1271, 1309, 1318, 1336, 1385, 1428], "ζ = 3/2": [133, 142, 142, 194, 194, 205, 205, 213, 278, 278, 281, 286, 289, 289, 316, 316, 356, 360, 360, 371, 376, 376, 381, 409, 409, 413, 432, 439, 439, 458, 486, 486, 500, 533, 539, 539, 625, 625, 656, 672, 672, 690, 715, 715, 725, 725, 772, 776, 981, 1016, 1016, 1026, 1228, 1228, 1241, 1301, 1301, 1404, 1417, 1417]}}, "density_of_states": {"bin_width_cm-1": 100, "percent_of_modes": [2, 7, 14, 16, 15, 6, 10, 9, 0, 2, 5, 0, 5, 7, 2]}, "mean_frequency_cm-1": 587, "mean_frequency_by_element_cm-1": {"Y": 171, "Al": 421, "B": 918, "O": 552}, "debye_temperature_of_the_mean_frequency_K": 1125, "widest_gap_cm-1": 198, "branch_groups": [{"branches": 48, "range_cm-1": [0, 859], "kinetic_energy_percent": {"O": 62, "Al": 19, "B": 13}}, {"branches": 1, "range_cm-1": [970, 986], "kinetic_energy_percent": {"O": 97}}, {"branches": 3, "range_cm-1": [995, 1026], "kinetic_energy_percent": {"O": 98}}, {"branches": 8, "range_cm-1": [1224, 1467], "kinetic_energy_percent": {"B": 71, "O": 28}}], "zero_point_energy_meV_per_atom": 109.1, "vibrational_free_energy_meV_per_atom": {"50 K": 109, "100 K": 109, "200 K": 104, "298 K": 95, "600 K": 39, "1000 K": -85}, "vibrational_entropy_J_per_K_mol_atoms": {"50 K": 0.3, "100 K": 1.8, "200 K": 6.5, "298 K": 11.5, "600 K": 23.9, "1000 K": 35.2}, "isochoric_heat_capacity_J_per_K_mol_atoms": {"50 K": 0.9, "100 K": 3.9, "200 K": 10.2, "298 K": 14.5, "600 K": 20.6, "1000 K": 23.1}, "isochoric_specific_heat_at_298_K_J_per_g_K": 0.715, "mean_on_site_force_constant_N_per_m": {"Y": 212, "Al": 319, "B": 644, "O": 380}, "rms_displacement_along_one_axis_at_298_K_Å": {"Y": 0.072, "Al": 0.059, "B": 0.063, "O": 0.072}, "rms_displacement_along_one_axis_at_0_K_Å": {"Y": 0.037, "Al": 0.042, "B": 0.049, "O": 0.052}, "rms_displacement_by_axis_at_298_K_Å": {"Y": {"c": 0.07, "perpendicular to c": 0.073}, "Al": {"c": 0.061, "perpendicular to c": 0.057}, "B": {"c": 0.07, "perpendicular to c": 0.059}, "O": {"c": 0.079, "perpendicular to c": 0.068}}}, "measured": ["Measured: Debye temperature 820 K (calorimetric, approximate, from specific heat at 1.5-25 K).", "Measured: heat capacity 274 J/(mol K) (single crystal, 298 K).", "Measured: heat capacity 274 J/(mol K), or 13.7 J/(K·mol of atoms) (single crystal, 298 K).", "Measured: highest zone-centre phonon 1353 cm⁻¹ (powder, IR absorption in KBr)."], "structure": {"cell": {"a": 9.286, "c": 7.225}, "sites": [["Y", "3a", 0, 0, 0], ["Al", "9d", 0.4442, 0, 0], ["B", "3b", 0, 0, 0.5], ["B", "9e", 0.557, 0, 0.5], ["O", "9e", 0.1488, 0, 0.5], ["O", "9e", 0.4087, 0, 0.5], ["O", "18f", 0.0331, 0.816, 0.1881]], "relaxed_in": "r²SCAN", "starting_structure": "a calculated one from the Materials Project"}, "ground_state": {"method": "r²SCAN", "program": "dft", "energy_above_hull_meV_per_atom": 0, "magnetic_order": "none"}, "notes_on_the_results": {"notes": ["The zone's boundary is listed only where a wave doubles the cell. The softest mode there has 61% of its kinetic energy on Y and 28% on O. Y moves furthest."]}, "run_times": {"this_property": ["r²SCAN single point, 27 runs (20 atoms, 4×4×4 k-mesh): 13 to 30 s each on 4 vCPUs (AMD EPYC), summing to 8.3 min.", "r²SCAN single point, 75 runs (40 atoms, 32 k-points): 9 to 25 s each on 16 vCPUs, summing to 15 min.", "r²SCAN DFPT permittivity and Born charges with their ground state (20 atoms, 4×4×4 k-mesh, further k-points of its own for the field's response): 10 s on 16 vCPUs (AMD EPYC).", "phonopy, phonon spectrum and thermal properties from given force constants (20 atoms): 6 s on 4 vCPUs (Intel Xeon).", "phonopy, phonon density of states from given force constants (20 atoms): 4 s on 4 vCPUs (Intel Xeon).", "phonopy, phonon dispersion from given force constants (20 atoms): 3 s on 4 vCPUs (Intel Xeon).", "Together these used 4.7 vCPU-hours."]}}